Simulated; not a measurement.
{"formula": "Sr2Ag4SnGe3", "space_group": "P-4m2", "property": "electric field gradients and quadrupole couplings", "method": {"name": "r²SCAN", "program": "dft", "known_error": "In our tests on 74 crystals, 83 quadrupole couplings of various elements lay typically 10% from the measured ones, and within 25% four times in five, though small ones can be far off."}, "notes": ["The gradients are for atoms at rest. Vzz is the tensor's principal value of largest size. A coupling is the size of eQVzz/h, for the isotope's tabulated quadrupole moment Q (Stone, IAEA, INDC(NDS)-0833, 2021). A site's number counts its element's sites in the structure's order.", "Spin–orbit coupling is left out, which can move the gradients at and beside Sn. In our tests it moved some heavy elements' by next to nothing, and Bi's in Bi₂Se₃ by over half."], "caution": "Some of these results are doubtful; see the notes after them.", "structure": {"cell": {"a": 4.47, "c": 11.333}, "sites": [["Sr", "2g", 0, 0.5, 0.2363], ["Ag", "1a", 0, 0, 0], ["Ag", "1b", 0.5, 0.5, 0], ["Ag", "2g", 0, 0.5, 0.6463], ["Sn", "1c", 0.5, 0.5, 0.5], ["Ge", "1d", 0, 0, 0.5], ["Ge", "2g", 0, 0.5, 0.8722]], "relaxed_in": "r²SCAN", "starting_structure": "a calculated one from the Alexandria database"}, "values": {"sites": {"Sr": {"Vzz_1e21_V_per_m2": 2.23, "asymmetry": 0.17, "isotope": "87Sr", "quadrupole_coupling_size_MHz": 16.5, "highest_NQR_line_MHz": 2.74}, "Ag1": {"Vzz_1e21_V_per_m2": 0.11, "asymmetry": 0.0}, "Ag2": {"Vzz_1e21_V_per_m2": null}, "Ag3": {"Vzz_1e21_V_per_m2": -4.37, "asymmetry": 0.22}, "Sn": {"Vzz_1e21_V_per_m2": -14.5, "asymmetry": 0.0}, "Ge1": {"Vzz_1e21_V_per_m2": -7.77, "asymmetry": 0.0, "Vzz_axis": "along c", "isotope": "73Ge", "quadrupole_coupling_size_MHz": 36.8, "highest_NQR_line_MHz": 6.14}, "Ge2": {"Vzz_1e21_V_per_m2": 1.12, "asymmetry": 0.37, "Vzz_axis": "along c (towards a neighbouring Ag)", "isotope": "73Ge", "quadrupole_coupling_size_MHz": 5.29, "highest_NQR_line_MHz": 0.871}}}, "ground_state": {"method": "r²SCAN", "program": "dft", "energy_above_hull_meV_per_atom": 72, "magnetic_order": "none"}, "notes_on_the_results": {"notes": ["In 10²¹ V/m², Vzz comes out as +0.19 (asymmetry 0.00) at Ag2. That isn't given as a value, since it changes much with the k-points.", "At Ge2, a coarser mesh of k-points changes the gradient by 8%.", "By Löwdin's projections, Ge1's p orbital along the axis of Vzz holds 1.13 electrons, and the two across it 0.89 each on average; Ge2's p orbital along the axis of Vzz holds 1.07 electrons, and the two across it 1.11 each on average. These counts move charge from anions to cations, so they compare only between sites with like neighbours, and to about 0.03 electron. In our tests such counts followed large changes of a gradient, but not always those of about 10%.", "At Sr, Ag1, Ag3 and Sn, a coarser mesh of k-points may change the gradient by up to a quarter, or by 0.04 × 10²¹ V/m² where it is small."]}, "run_times": {"this_property": ["r²SCAN single point with electric field gradients (10 atoms, 1,620 k-points): 29 s on 16 vCPUs (AMD EPYC).", "r²SCAN single point with electric field gradients (10 atoms, 784 k-points): 64 s on 4 vCPUs (AMD EPYC).", "r²SCAN single point (10 atoms, 384 k-points): 59 s on 4 vCPUs (AMD EPYC).", "Together these used 16 vCPU-minutes."]}}